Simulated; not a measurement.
{"formula": "VMoAl", "space_group": "Cmcm", "property": "Bader charges", "method": {"name": "r²SCAN, with Bader's analysis of the density", "program": "our DFT code", "known_error": "In our tests on over 100 crystals, our DFT code's and VASP's mean charges of an element differed by 0.01 e in the median, and by about 0.3 e at most, in perchlorates, where our DFT code's match a calculation with all the electrons."}, "notes": ["A Bader charge is not an oxidation state: in a salt it's usually smaller, and in an alloy it also counts how the atoms share the space.", "Our own script averages the atoms' charges, and gives any maximum of the density on a bond between two like atoms of a non-metal or metalloid to those atoms.", "Electrons between the atoms, as in an electride, count as an atom's unless the density has a maximum there."], "values": {"mean_charges_e": {"V": 0.56, "Mo": -1.04, "Al": 0.49}, "mean_basin_volumes_Å3": {"V": 11.5, "Mo": 20.3, "Al": 11.8}}, "structure": {"cell": {"a": 4.298, "b": 9.35, "c": 4.331}, "sites": [["V", "4c", 0, 0.2492, 0.25], ["Mo", "4c", 0, 0.5944, 0.25], ["Al", "4c", 0, 0.9132, 0.25]], "relaxed_in": "r²SCAN", "starting_structure": "a calculated one from the Alexandria database"}, "ground_state": {"method": "r²SCAN", "program": "our DFT code", "energy_above_hull_meV_per_atom": 56, "magnetic_order": "none"}, "run_times": {"this_property": ["Our DFT code, r²SCAN single point with Bader charges (6 atoms, 1,120 k-points): 38 s on 4 vCPUs (Intel Xeon)."]}}